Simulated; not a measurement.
{"formula": "LaPdGaAl2", "space_group": "Imm2", "property": "orbital make-up of the electronic states", "method": {"name": "r²SCAN, with Löwdin's projections of the states", "program": "our DFT code", "known_error": "In our tests on 61 crystals, our DFT code and VASP agreed within 0.05 eV on a centre and 1 point on a share nine times in ten, but another choice of orbitals often changes a share by 10 to 60% of itself, and typically moves a centre by 0.1 eV, or by 0.3 for an early metal's d and 0.7 for a metal's p."}, "notes": ["Our DFT code projects the states on free atoms' orbitals, made orthogonal by Löwdin's method, and our own script averages over energy, so counts and shares are approximate.", "A shell's centre is the mean energy of the middle 80% of its filled states, over all its element's atoms, and its marks are the means around their 10% and 90% points. Its count includes its share of the bonds, so a formally empty shell has one too.", "Energies are from the Fermi level, and states are counted down to −12 eV, or −17 for La 5d, Ga 4s, Ga 4p and Al 3p. A shell may have gaps between its marks, so its centre is a mean and needn't be a level. Weight in a distant band can pull a mark far out, and the centre too.", "Densities of states are of both spins, and are converged to about 5%, except beside narrow peaks and in dips. Those at the Fermi level are averaged over about 0.1 eV, so beside a steep edge they take in its tail.", "The rest of the states lies in shells that aren't named, such as most elements' outer s, or in no orbital, as between the atoms. Most metals' empty p shells aren't projected on, so their neighbours' counts and shares take in part of that weight.", "The d shell of La is wide enough to take in part of the neighbours' states, so its weight in the filled states and at the Fermi level can be too high.", "The f shell of La is empty in the free atom, so its count is mixed in from other states, and its weight in the filled states and at the Fermi level depends much on the projection."], "values": {"filled_shells": {"La 5d": {"electrons_per_atom": 2.2, "centre_eV": -2.07, "lower_mark_eV": -5.9, "upper_mark_eV": -0.3}, "La 4f": {"electrons_per_atom": 0.1, "centre_eV": -1.57, "lower_mark_eV": -4.5, "upper_mark_eV": -0.2}, "Pd 4d": {"electrons_per_atom": 9.3, "centre_eV": -3.58, "lower_mark_eV": -4.7, "upper_mark_eV": -2.2}, "Ga 4s": {"electrons_per_atom": 1.1, "centre_eV": -6.43, "lower_mark_eV": -8.6, "upper_mark_eV": -1.9}, "Ga 4p": {"electrons_per_atom": 2.2, "centre_eV": -2.84, "lower_mark_eV": -6.7, "upper_mark_eV": -0.5}, "Al 3p": {"electrons_per_atom": 2.1, "centre_eV": -2.82, "lower_mark_eV": -7.5, "upper_mark_eV": -0.5}}, "states_at_the_fermi_level_per_eV_per_atom": 0.44, "mean_states_per_eV_per_atom_in_ranges_from_the_fermi_level": {"−1.5 to 0 eV": 0.58, "−0.3 to 0 eV": 0.5, "0 to 0.3 eV": 0.41, "0 to 1.5 eV": 0.33}, "shares_at_the_fermi_level_percent": {"La 5d": 35, "Al 3p": 27, "Ga 4p": 17, "Pd 4d": 8, "La 4f": 4, "Ga 4s": 1, "the rest": 9}, "states_at_the_fermi_level_per_eV_per_atom_of_its_element": {"La 5d": 0.78, "La 4f": 0.082, "Pd 4d": 0.17, "Ga 4s": 0.029, "Ga 4p": 0.38, "Al 3p": 0.3}}, "structure": {"cell": {"a": 4.321, "b": 4.413, "c": 10.636}, "sites": [["La", "2a", 0, 0, 0], ["Pd", "2a", 0, 0, 0.3626], ["Ga", "2b", 0, 0.5, 0.2446], ["Al", "2a", 0, 0, 0.5949], ["Al", "2b", 0, 0.5, 0.7462]], "relaxed_in": "r²SCAN", "starting_structure": "a calculated one from the Alexandria database"}, "ground_state": {"method": "r²SCAN", "program": "our DFT code", "energy_above_hull_meV_per_atom": 66, "magnetic_order": "none"}, "notes_on_the_results": {"notes": ["Within 1.5 eV of the Fermi level the density of states, per eV and atom and averaged over about 0.1 eV, is highest (0.74) at −0.80 eV. Within 1.5 eV of the Fermi level it is lowest (0.24) at +0.70 eV."]}, "run_times": {"this_property": ["Our DFT code, r²SCAN single point with density of states (5 atoms, 9×9×9 k-mesh, 16×16×16 k-mesh for the density of states): 28 s on 16 vCPUs (AMD EPYC)."]}}